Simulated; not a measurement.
{"formula": "Ba2PtInO6", "space_group": "Fm-3m", "property": "optical response and colour of a metal", "method": {"name": "r²SCAN", "program": "dft", "known_error": "In our tests on 21 metals, its reflectance near 633 nm missed the measured one by 4 percentage points in the median, but by 19 to 28 in copper, TiN and AuAl₂, and in an earlier test by 38 in VN."}, "notes": ["The spectrum is that of independent particles, without local fields or spin–orbit coupling. The free electrons' damping isn't calculated, but taken as 0.1 eV. The transitions between bands are smeared by 0.1 eV, and their lifetimes, which would smooth peaks and dips, are left out.", "A reflectance is a flat surface's at normal incidence, and the colour is that of its mirror reflection in daylight. They and ε are means over polarisations. The film is free-standing and has that mean ε, and the sunlight is AM1.5G. The sphere is far smaller than the wavelength, and a value for a range is a mean over photon energy. The dip is the lowest clear local minimum from 390 to 750 nm, and its place is only rough.", "These are the figures of the magnetic order that is given, and can change much with that order. The plasma energy and colour can be far off if the moments are false.", "The lowest plasmon is taken as the first energy at which ε₁ rises through zero with an ε₂ under 2, or under 5 if that zero is sharp. The strongest peak of energy loss can lie far higher.", "The remaining notes are on the crystal's structure and ground state.", "Without a U, r²SCAN can turn an insulating oxide or halide with moments into a metal.", "The magnetic orders were compared without spin–orbit coupling, which is strong on Pt, and can change which is lowest.", "r²SCAN can give a metal moments that are too large, or that the real one lacks, and can choose the wrong order."], "caution": "The crystal's structure or ground state is in some doubt; see the notes after the results.", "values": {"unscreened_plasma_energy_of_free_electrons_eV": 1.51, "lowest_plasmon_eV": 0.77, "interband_onset_eV": null, "width_of_clear_window_above_plasmon_eV": 0.71, "reflectance_percent": {"450 nm": 20, "550 nm": 14, "633 nm": 16, "650 nm": 17}, "permittivity_at_633_nm": {"ε1": 4.4, "ε2": 2.3}, "dip_in_reflectance": {"wavelength_nm": 600, "reflectance_percent": 14}, "interband_ε2": {"0.5 eV": 2.2, "0.75 eV": 0.41, "1 eV": 0.36, "1.25 eV": 0.57, "1.5 eV": 1.1, "2 eV": 2.0, "3 eV": 2.0, "5 eV": 5.3}, "colour_CIELAB": {"L*": 45, "a*": 5, "b*": -9, "C*": 10}, "sunlight_absorbed_by_an_opaque_piece_percent": 81, "daylight_through_a_10_nm_film_percent": 84, "absorption_of_a_small_sphere_in_water_um2_per_um3": {"400 to 700 nm": 4.4, "700 to 1350 nm": 2.2}, "mean_interband_ε2_from_800_to_2500_nm": 0.68}, "structure": {"cell": {"a": 8.239}, "sites": [["Ba", "8c", 0.25, 0.25, 0.25], ["Pt", "4a", 0, 0, 0], ["In", "4b", 0.5, 0.5, 0.5], ["O", "24e", 0.2414, 0, 0]], "relaxed_in": "r²SCAN", "starting_structure": "a calculated one from the Alexandria database"}, "ground_state": {"method": "r²SCAN", "program": "dft", "energy_above_hull_meV_per_atom": 8, "magnetic_order": "ferromagnetic"}, "notes_on_the_results": {"notes": ["With the transitions between bands, the lowest plasmon lies at 0.77 eV, where the mean ε₁ rises through zero and ε₂, with the free electrons' part, is 0.87.", "Up to 8 eV, the mean ε₂ of the transitions between bands has local peaks of 2.6 at 1.9 eV and 5.5 at 5.1 eV. It is already over 1 at 0.3 eV, the lowest energy that is looked at, so no onset is given. But it falls under 1 higher up. Counting only energies below 5 eV, it stays there longest from 0.60 eV, and that stretch ends at 1.48 eV. It stays under 1 from the plasmon up to 1.48 eV, which is a clear window of 0.71 eV.", "Between 0.5 and 5 eV, a small sphere of it in water absorbs with its most prominent peak at 0.64 eV, where its cross-section for each volume is 41 μm² per μm³ and ε is −3.1 + 1.6i. The sphere's plasmon needs ε₁ near −3.5 and a small ε₂.", "The remaining notes are on the crystal's structure and ground state.", "The Pt ions lie on a symmetry axis and, by a rough count from the net moment, may have their d level partly filled. Uniform strains that split it led to no clearly lower state, but no run started from a Jahn–Teller distortion that alternates from ion to ion. So r²SCAN could have missed a gap that needs such a distortion, or an order of the orbitals or charges.", "Spin–orbit coupling takes the ground state's largest spin moment from 0.32 to 0.12 μB."]}, "run_times": {"this_property": ["r²SCAN single point with independent-particle optics (10 atoms, 1,024 k-points, 103 bands, k·p interpolation between the k-points, spin-polarised): 67 s on 4 vCPUs (AMD EPYC)."]}}